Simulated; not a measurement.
{"formula": "LiVOsSi", "space_group": "F-43m", "property": "orbital make-up of the electronic states", "method": {"name": "r²SCAN, with Löwdin's projections of the states", "program": "our DFT code", "known_error": "In our tests on 61 crystals, our DFT code and VASP agreed within 0.05 eV on a centre and 1 point on a share nine times in ten, but another choice of orbitals often changes a share by 10 to 60% of itself, and typically moves a centre by 0.1 eV, or by 0.3 for an early metal's d and 0.7 for a metal's p."}, "notes": ["Our DFT code projects the states on free atoms' orbitals, made orthogonal by Löwdin's method, and our own script averages over energy, so counts and shares are approximate.", "A shell's centre is the mean energy of the middle 80% of its filled states, over all its element's atoms, and its marks are the means around their 10% and 90% points. Its count includes its share of the bonds, so a formally empty shell has one too.", "Energies are from the valence-band top, and states are counted down to −12 eV, or −17 for V 3d and Si 3p. A shell may have gaps between its marks, so its centre is a mean and needn't be a level. Weight in a distant band can pull a mark far out, and the centre too.", "The shares of the highest filled and the lowest empty state are means over any states that are degenerate with them. Those within 0.3 eV can differ, since a flatter band nearby can outweigh that state.", "The rest of the states lies in shells that aren't named, such as most elements' outer s, or in no orbital, as between the atoms. Most metals' empty p shells aren't projected on, so their neighbours' counts and shares take in part of that weight.", "These states are calculated without spin–orbit coupling, which would split Os 5d.", "The remaining notes are on the crystal's structure and ground state.", "In an intermetallic compound, boride, carbide or silicide of a transition metal, the gap in r²SCAN can be too wide as well as too narrow."], "structure": {"cell": {"a": 5.847}, "sites": [["Li", "4a", 0, 0, 0], ["V", "4c", 0.25, 0.25, 0.25], ["Os", "4b", 0.5, 0.5, 0.5], ["Si", "4d", 0.75, 0.75, 0.75]], "relaxed_in": "r²SCAN", "starting_structure": "a calculated one from the Open Quantum Materials Database"}, "values": {"filled_shells": {"V 3d": {"electrons_per_atom": 4.0, "centre_eV": -1.88, "lower_mark_eV": -4.7, "upper_mark_eV": -0.5}, "Os 5d": {"electrons_per_atom": 7.2, "centre_eV": -3.02, "lower_mark_eV": -5.1, "upper_mark_eV": -1.3}, "Si 3p": {"electrons_per_atom": 3.2, "centre_eV": -3.87, "lower_mark_eV": -5.8, "upper_mark_eV": -0.8}}, "shares_within_0.3_eV_of_the_valence_band_top_percent": {"V 3d": 40, "Os 5d": 31, "Si 3p": 18, "the rest": 12}, "shares_within_0.3_eV_of_the_conduction_band_bottom_percent": {"V 3d": 89, "Os 5d": 4, "Si 3p": 3, "the rest": 5}, "shares_of_the_highest_filled_state_percent": {"V 3d": 37, "Os 5d": 35, "Si 3p": 14, "the rest": 13}, "shares_of_the_lowest_empty_state_percent": {"V 3d": 97, "the rest": 3}}, "ground_state": {"method": "r²SCAN", "program": "our DFT code", "energy_above_hull_meV_per_atom": 0, "magnetic_order": "none"}, "run_times": {"this_property": ["Our DFT code, r²SCAN single point with density of states (4 atoms, 9×9×9 k-mesh, 16×16×16 k-mesh for the density of states): 6 s on 4 vCPUs (AMD EPYC)."]}}